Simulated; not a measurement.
{"formula": "P2Br4", "space_group": "P-1", "property": "spin–orbit splittings at the band edges", "method": {"name": "r²SCAN with spin–orbit coupling", "program": "dft", "known_error": "In our tests on 11 semiconductors with no atom heavier than tellurium, r²SCAN's split-off energies were typically 5% under the measured ones (in Carrier and Wei, arXiv:cond-mat/0403409), while its gaps are usually too narrow, and its spin splittings have had only one test against measurement (Sakano et al., arXiv:1205.3005)."}, "notes": ["The bands, and so the gap, were made self-consistent with spin–orbit coupling, with no atom moved.", "The crystal has an inversion, which with time reversal keeps every level twofold, so no band's spins are split.", "Coordinates of k are in the reciprocal axes of the conventional cell.", "The remaining notes are on the crystal's structure and ground state.", "In a crystal of molecules, the gap in r²SCAN+rVV10 was typically 35 to 45% narrower than by G₀W₀ in our tests."], "structure": {"cell": {"a": 4.338, "b": 6.759, "c": 6.713, "alpha": 81.79, "beta": 78.8, "gamma": 72.41}, "sites": [["P", "2i", 0.1114, 0.4606, 0.1438], ["Br", "2i", 0.0268, 0.8387, 0.7727], ["Br", "2i", 0.3022, 0.3093, 0.6802]], "relaxed_in": "r²SCAN+rVV10", "starting_structure": "a calculated one, made by putting other elements into a structure from the Materials Project or the Crystallography Open Database and relaxing it with the learned potential PET-OMat"}, "values": {"r²SCAN_gap_without_the_coupling_eV": 2.18, "r²SCAN_gap_with_the_coupling_eV": 2.17, "valence_top_at": "zone-boundary point k = (0.5, 0.5, 0)", "conduction_bottom_at": "zone-boundary point k = (0.5, 0.5, 0.5)", "valence_spin_splitting_meV": 0, "valence_spin_splitting_coefficient_α_eV_Å": 0, "conduction_spin_splitting_meV": 0, "conduction_spin_splitting_coefficient_α_eV_Å": 0}, "ground_state": {"method": "r²SCAN+rVV10", "program": "dft", "energy_above_hull_meV_per_atom": 17, "magnetic_order": "none"}, "notes_on_the_results": {"notes": ["Without the coupling, neither edge is a threefold level that lies clear of the other bands, so no split-off energy is given."]}, "run_times": {"this_property": ["r²SCAN single point, 2 runs (6 atoms): 7 s (60 k-points) and 21 s (240 k-points) on 4 vCPUs (Intel Xeon).", "r²SCAN single point with band energies (6 atoms, 60 k-points, bands at 186 k-points): 4 s on 16 vCPUs (Intel Xeon).", "r²SCAN single point with band energies (6 atoms, 60 k-points, bands at 30 k-points): 9 s on 4 vCPUs (Intel Xeon).", "r²SCAN+SOC single point with band energies (6 atoms, 60 k-points, with a search for the band edges over many further k-points): 11 s on 16 vCPUs (Intel Xeon).", "Together these used 6.5 vCPU-minutes."]}}